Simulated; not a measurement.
{"formula": "Mg6Sn2Si", "space_group": "Immm", "property": "shifts of the vibrations at Γ with pressure", "method": {"name": "harmonic modes at Γ, from force constants by perturbation theory in r²SCAN, in cells with 1% less and more volume, with the shape and atoms relaxed", "program": "The DFT code, with our own scripts for the modes and their slopes", "known_error": "In our tests on 14 insulators without moments, half of 62 measured slopes, all under 10 cm⁻¹ per GPa, were met within 0.4, and nine in ten within 1.1."}, "notes": ["A Grüneisen parameter is −d ln ν/d ln V, and a slope is that times the frequency over the bulk modulus, both at zero pressure and 0 K.", "In our tests, two codes' Grüneisen parameters differed by up to 0.15 for lines above 170 cm⁻¹, and mostly by up to 0.4 for those from 90 to 150, and none under 90 was compared. For a line near 90 cm⁻¹ that pressure softens fast, they were −5.9 and −4.4.", "Polar modes are taken at their transverse frequencies.", "The values leave out spin–orbit coupling."], "caution": "The crystal's structure or ground state is in some doubt; see the notes after the results.", "values": {"highest_mode_slope_cm-1_per_GPa": 9.2, "highest_mode_gruneisen_parameter": 1.55, "least_gruneisen_parameter_of_modes_from_50_cm-1": 0.6, "modes": [{"frequency_cm-1": 78, "symmetry": "B2g", "allowed_in": "Raman", "gruneisen_parameter": 0.6, "slope_cm-1_per_GPa": 1.0, "kinetic_energy_and_motion": "Sn 85%"}, {"frequency_cm-1": 103, "symmetry": "B3g", "allowed_in": "Raman", "gruneisen_parameter": 1.0, "slope_cm-1_per_GPa": 2.1, "kinetic_energy_and_motion": "Sn 73%, Mg 27%"}, {"frequency_cm-1": 115, "symmetry": "Ag", "allowed_in": "Raman", "gruneisen_parameter": 0.8, "slope_cm-1_per_GPa": 1.8, "kinetic_energy_and_motion": "Sn 91%"}, {"frequency_cm-1": 129, "symmetry": "B3u", "allowed_in": "infrared", "gruneisen_parameter": 0.8, "slope_cm-1_per_GPa": 1.9, "kinetic_energy_and_motion": "Mg 44%, Si 30%, Sn 26%"}, {"frequency_cm-1": 138, "symmetry": "B2u", "allowed_in": "infrared", "gruneisen_parameter": 1.4, "slope_cm-1_per_GPa": 3.8, "kinetic_energy_and_motion": "Mg 79%"}, {"frequency_cm-1": 157, "symmetry": "B1g", "allowed_in": "Raman", "gruneisen_parameter": 2.0, "slope_cm-1_per_GPa": 6.5, "kinetic_energy_and_motion": "Mg 100%; stretches Mg–Si"}, {"frequency_cm-1": 165, "symmetry": "B1u", "allowed_in": "infrared", "gruneisen_parameter": 1.2, "slope_cm-1_per_GPa": 4.0, "kinetic_energy_and_motion": "Mg 48%, Sn 36%, Si 16%"}, {"frequency_cm-1": 166, "symmetry": "B2u", "allowed_in": "infrared", "gruneisen_parameter": 1.6, "slope_cm-1_per_GPa": 5.2, "kinetic_energy_and_motion": "Mg 88%"}, {"frequency_cm-1": 168, "symmetry": "B3g", "allowed_in": "Raman", "gruneisen_parameter": 1.7, "slope_cm-1_per_GPa": 5.9, "kinetic_energy_and_motion": "Mg 96%"}, {"frequency_cm-1": 188, "symmetry": "Au", "allowed_in": "neither Raman nor infrared", "gruneisen_parameter": 1.59, "slope_cm-1_per_GPa": 6.1, "kinetic_energy_and_motion": "Mg 100%"}, {"frequency_cm-1": 194, "symmetry": "B3g", "allowed_in": "Raman", "gruneisen_parameter": 1.8, "slope_cm-1_per_GPa": 7.0, "kinetic_energy_and_motion": "Mg 77%, Sn 23%"}, {"frequency_cm-1": 196, "symmetry": "B2u", "allowed_in": "infrared", "gruneisen_parameter": 1.88, "slope_cm-1_per_GPa": 7.4, "kinetic_energy_and_motion": "Mg 74%, Sn 26%"}, {"frequency_cm-1": 222, "symmetry": "Ag", "allowed_in": "Raman", "gruneisen_parameter": 1.77, "slope_cm-1_per_GPa": 8.0, "kinetic_energy_and_motion": "Mg 93%"}, {"frequency_cm-1": 223, "symmetry": "B3u", "allowed_in": "infrared", "gruneisen_parameter": 1.67, "slope_cm-1_per_GPa": 7.5, "kinetic_energy_and_motion": "Mg 64%, Si 22%"}, {"frequency_cm-1": 229, "symmetry": "B1u", "allowed_in": "infrared", "gruneisen_parameter": 1.45, "slope_cm-1_per_GPa": 6.7, "kinetic_energy_and_motion": "Mg 88%"}, {"frequency_cm-1": 235, "symmetry": "B2g", "allowed_in": "Raman", "gruneisen_parameter": 1.76, "slope_cm-1_per_GPa": 8.4, "kinetic_energy_and_motion": "Mg 85%"}, {"frequency_cm-1": 238, "symmetry": "B1g", "allowed_in": "Raman", "gruneisen_parameter": 1.37, "slope_cm-1_per_GPa": 6.6, "kinetic_energy_and_motion": "Mg 100%"}, {"frequency_cm-1": 239, "symmetry": "B3g", "allowed_in": "Raman", "gruneisen_parameter": 1.35, "slope_cm-1_per_GPa": 6.5, "kinetic_energy_and_motion": "Mg 100%"}, {"frequency_cm-1": 240, "symmetry": "Ag", "allowed_in": "Raman", "gruneisen_parameter": 1.35, "slope_cm-1_per_GPa": 6.5, "kinetic_energy_and_motion": "Mg 100%"}, {"frequency_cm-1": 246, "symmetry": "B3u", "allowed_in": "infrared", "gruneisen_parameter": 2.33, "slope_cm-1_per_GPa": 11.5, "kinetic_energy_and_motion": "Mg 57%, Si 41%; stretches Mg–Si"}, {"frequency_cm-1": 258, "symmetry": "B1u", "allowed_in": "infrared", "gruneisen_parameter": 1.4, "slope_cm-1_per_GPa": 7.3, "kinetic_energy_and_motion": "Mg 76%, Si 24%"}, {"frequency_cm-1": 266, "symmetry": "B2u", "allowed_in": "infrared", "gruneisen_parameter": 1.68, "slope_cm-1_per_GPa": 9.0, "kinetic_energy_and_motion": "Si 77%, Mg 23%; stretches Mg–Si"}, {"frequency_cm-1": 279, "symmetry": "Ag", "allowed_in": "Raman", "gruneisen_parameter": 1.23, "slope_cm-1_per_GPa": 6.9, "kinetic_energy_and_motion": "Mg 98%"}, {"frequency_cm-1": 294, "symmetry": "B1u", "allowed_in": "infrared", "gruneisen_parameter": 1.55, "slope_cm-1_per_GPa": 9.2, "kinetic_energy_and_motion": "Mg 53%, Si 47%; stretches Mg–Si"}], "bulk_modulus_GPa": 50, "percent_change_of_axes_for_1_percent_of_volume": {"a": 0.34, "b": 0.32, "c": 0.33}}, "structure": {"cell": {"a": 4.684, "b": 6.629, "c": 14.027}, "sites": [["Mg", "4g", 0, 0.2629, 0], ["Mg", "8l", 0, 0.2428, 0.3399], ["Sn", "4i", 0, 0, 0.1662], ["Si", "2c", 0.5, 0.5, 0]], "relaxed_in": "r²SCAN", "starting_structure": "a calculated one from the Materials Project"}, "ground_state": {"method": "r²SCAN", "program": "dft", "energy_above_hull_meV_per_atom": 11, "magnetic_order": "none"}, "notes_on_the_results": {"notes": ["A separate calculation of its harmonic spectrum, by frozen waves, found no imaginary mode at its own wavevectors.", "The remaining notes are on the crystal's structure and ground state.", "In r²SCAN, a gap as narrow as this crystal's is often half the real one, or less."]}, "run_times": {"this_property": ["r²SCAN relaxation in a fixed cell, 6 runs (9 atoms, 200 k-points): from 5 s (2 steps) to 10 s (3 steps) on 16 vCPUs (AMD EPYC), summing to 49 s.", "r²SCAN DFPT Γ-point phonons with their ground state, 3 runs (9 atoms, 200 k-points): 16 to 58 s each on 16 vCPUs, summing to 2.0 min.", "Together these used 45 vCPU-minutes."]}}